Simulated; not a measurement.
{"formula": "Ba2Pt4Zn3Sn", "space_group": "P-4m2", "property": "Mössbauer parameters", "of": {"nucleus": "119Sn"}, "method": {"name": "r²SCAN", "program": "dft", "known_error": "In our tests its isomer shifts missed 27 measured ones by 0.12 mm/s on average, and its splittings were typically a quarter off, and too large for tin(II)."}, "notes": ["The parameters are for atoms at rest. Velocities are for the γ ray of 23.87 keV. The splitting has the sign of eQVzz, for the excited level's tabulated quadrupole moment Q of −132 mb (Stone, IAEA, INDC(NDS)-0833, 2021).", "The isomer shift is against CaSnO₃ or SnO₂, from the density at the nucleus by a straight line that is fitted to the measured shifts of 27 sites. How well it ranks similar crystals hasn't been tested.", "Spin–orbit coupling is left out, which can move the gradients at and beside Pt and Sn. In our tests it moved some heavy elements' by next to nothing, and Bi's in Bi₂Se₃ by over half."], "structure": {"cell": {"a": 4.489, "c": 10.684}, "sites": [["Ba", "2g", 0, 0.5, 0.2353], ["Pt", "1a", 0, 0, 0], ["Pt", "1b", 0.5, 0.5, 0], ["Pt", "2g", 0, 0.5, 0.6335], ["Zn", "1c", 0.5, 0.5, 0.5], ["Zn", "2g", 0, 0.5, 0.8789], ["Sn", "1d", 0, 0, 0.5]], "relaxed_in": "r²SCAN", "starting_structure": "a calculated one from the Alexandria database"}, "values": {"sites": {"Sn": {"isomer_shift_mm_per_s": 1.86, "quadrupole_splitting_mm_per_s": 0.53, "Vzz_1e21_V_per_m2": -6.37, "asymmetry": 0, "Vzz_axis": "along c"}}}, "ground_state": {"method": "r²SCAN", "program": "dft", "energy_above_hull_meV_per_atom": 75, "magnetic_order": "none"}, "notes_on_the_results": {"notes": ["By Löwdin's projections, Sn's valence shell holds 1.47 s and 2.86 p electrons, of which the p orbital along the axis of Vzz holds 0.94 electrons, and the two across it 0.96 each on average. These counts move charge from anions to cations, so they compare only between sites with like neighbours, and to about 0.03 electron. In our tests an imbalance of under 0.2 electron followed the gradient poorly. In a few test crystals an s electron was worth about +3.6 mm/s of shift, and a p electron −0.4."]}, "run_times": {"this_property": ["r²SCAN single point with electric field gradients (10 atoms, 1,960 k-points): 48 s on 16 vCPUs (Intel Xeon).", "r²SCAN single point with electric field gradients (10 atoms, 864 k-points): 69 s on 4 vCPUs (Intel Xeon).", "r²SCAN single point (10 atoms, 384 k-points): 49 s on 4 vCPUs (Intel Xeon).", "Together these used 21 vCPU-minutes."]}}